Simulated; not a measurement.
{"material": "amorphous SiO₂/largely crystalline HfO₂ with an oxide layer of 75% Ac and 25% Pb", "family": "dipole layers between amorphous silica and largely crystalline hafnia", "design": {"dopant": "Pb", "codopant": "Ac", "share": 75}, "added_cations_1e14_per_cm2": {"Ac": 5.44, "Pb": 1.81}, "method": "Learned potentials made this structure. NEP89 quenched the two films, and PET-MAD relaxed them, and then, with every mass set to 25 u, melted the middle of the stack at 5000 K, held it at 3200 K for 4.5 ps, cooled it to 1400 K in 9 ps and then to 100 K, and relaxed it. r²SCAN at 500 eV (PAW, Γ point, dipole correction) then relaxed it for up to 12 steps, towards 0.12 eV/Å. Atoms tagged 0 stayed where the potentials put them, and those tagged 2 moved as one body. The undoped stacks' and crystalline oxides' values were calculated beforehand in the DFT code, with the same PAW files. A threshold shift is the vacuum step of a blank, which is the same stack with a layer of HfO₂, less this stack's.", "check_against_measurements": "This method missed its check: for six elements, differences between mean shifts were 0.32 V off, where 0.25 was allowed and predicting no change gives 0.44. That supports a large change's direction, and not its size. The other quantities are unchecked. No measured shift was compared for Ac. No measured shift was compared for Pb.", "limits": "There is no silicon channel, gate metal or fixed charge, and the layer was put at the interface by hand. The potentials have no explicit long-range electrostatics. PET-MAD's energies favour large dipoles more than r²SCAN's do, so it probably exaggerates differences between layers. The slab's free faces can set its gap. The melt's height is fixed by an assumed volume for each oxide, which the added thickness mostly repeats.", "note": "This is one small glass. Its step scatters from glass to glass by 0.6 to 1.2 V, depending on the layer, so only the mean of many is a prediction. A state's shares are as the DFT code divides it among the atoms, and another division would give other shares.", "zero_of_the_shifts": "The blank only adds HfO₂ to HfO₂, which should shift nothing, yet its vacuum step lies 0.26 ± 0.05 V from that of the stack with no layer, for an unknown cause. So the zero of these shifts is unsure by about that much, and those from the blank were mostly more negative than the measured ones.", "threshold_shift_of_all_cells_V": {"mean": -0.815, "standard_error": 0.072, "cells": 127, "mean_from_the_stack_with_no_layer": -0.549}, "r2SCAN": {"vacuum_step_hafnia_less_silica_eV": -0.861, "slab_gap_eV": 3.815, "highest_filled_state_shares": {"O": 0.75, "Si": 0.01, "Hf": 0.03, "Pb": 0.19, "Ac": 0.02}, "lowest_empty_state_shares": {"O": 0.41, "Si": 0.0, "Hf": 0.57, "Pb": 0.0, "Ac": 0.01}, "threshold_shift_V": -0.632, "largest_force_left_eV_per_angstrom": 0.112, "dopants": {"Ac": {"effective_coordination_number": 5.46, "oxygen_bond_angstrom": 2.533, "share_of_its_oxygens_on_Si": 0.07, "share_of_its_oxygens_on_Hf": 0.89}, "Pb": {"effective_coordination_number": 4.48, "oxygen_bond_angstrom": 2.438, "share_of_its_oxygens_on_Si": 0.5, "share_of_its_oxygens_on_Hf": 0.5}}, "Si_O_Si_bridges": 46, "oxygens_on_one_Si": 4, "O_O_bonds": 0}, "HSE06_on_that_structure": {"vacuum_step_hafnia_less_silica_eV": -0.962, "slab_gap_eV": 4.613}, "structure_from_the_learned_potentials": {"cell_angstrom": [10.5, 10.5, 30.0], "elements": "O Si Si O O Si Si O O Si O O Si O O O O O Si O O O O O O O O O Si O O Si O O O Si Si O O O Si O O O Si O O Si O O Si Si Si O Si O O O O Si O O Si Si Si O Si Si O O O O Hf Hf O Hf Hf O O O Hf Hf O O O O O O O O O O Hf O O O Hf Hf Hf O O O O O O Hf O Hf O O O O O O O O O Hf Hf Hf O O O Hf O O O Hf O O Hf Hf Hf O O Hf O O Hf O O Hf O Hf O O Pb O Ac O Pb Ac O Ac O O O Ac O Ac Ac O O", "tags": "1000101111101001001100001010101011101111000010000101110001101010001001101211121122121222121222211212211122211212112222212111111212112122221111221111111111111111111", "positions_angstrom": [[10.291, 0.146, 9.921], [2.773, 7.508, 6.136], [5.548, 6.995, 6.94], [3.584, 1.217, 7.881], [2.304, 1.913, 10.098], [3.217, 6.475, 8.646], [10.197, 5.111, 10.662], [2.686, 3.217, 12.369], [3.843, 10.258, 10.149], [4.402, 9.924, 11.658], [8.18, 2.372, 9.591], [2.497, 7.604, 7.735], [1.556, 2.612, 11.348], [8.548, 8.969, 5.978], [0.393, 4.509, 6.714], [0.061, 9.299, 12.202], [6.854, 7.806, 7.452], [10.115, 5.268, 9.077], [3.647, 1.226, 9.479], [4.474, 8.264, 11.81], [9.142, 8.653, 8.548], [6.147, 5.694, 6.178], [2.276, 0.732, 5.748], [8.913, 0.657, 7.515], [0.797, 3.971, 10.926], [10.33, 0.14, 5.371], [0.482, 1.532, 12.002], [8.212, 4.478, 7.422], [10.109, 0.221, 11.526], [4.796, 1.503, 5.598], [8.815, 4.541, 11.257], [2.027, 4.667, 6.668], [2.963, 6.784, 10.185], [8.544, 0.231, 11.894], [4.975, 2.1, 9.875], [0.05, 9.358, 8.968], [5.283, 3.67, 9.589], [3.639, 0.209, 12.797], [5.974, 10.371, 11.761], [1.961, 7.747, 12.353], [6.69, 4.342, 6.879], [7.545, 0.778, 5.254], [4.416, 7.71, 5.984], [2.776, 3.269, 6.258], [7.394, 9.836, 11.109], [5.593, 3.934, 8.021], [2.401, 5.958, 5.7], [9.656, 5.201, 7.53], [9.346, 6.672, 6.919], [7.666, 2.59, 12.372], [8.824, 0.057, 5.983], [3.894, 4.261, 12.034], [0.618, 7.96, 11.476], [0.847, 8.322, 9.92], [1.202, 10.078, 6.076], [2.55, 5.073, 8.156], [4.798, 6.534, 8.3], [10.362, 6.515, 11.48], [4.066, 4.403, 10.389], [6.364, 1.635, 6.012], [6.566, 4.175, 10.432], [6.475, 1.238, 7.594], [7.827, 3.262, 10.946], [3.366, 1.736, 6.365], [7.773, 1.135, 8.577], [0.888, 9.844, 7.666], [3.291, 7.166, 11.694], [8.456, 7.984, 7.244], [6.737, 3.186, 5.766], [3.752, 5.844, 12.494], [7.383, 10.4, 9.58], [1.851, 8.677, 5.482], [4.673, 0.611, 20.167], [4.593, 2.158, 24.32], [5.922, 2.086, 20.834], [8.068, 2.322, 20.794], [0.95, 6.46, 20.605], [2.842, 1.01, 24.744], [0.005, 8.134, 20.188], [8.506, 6.369, 19.049], [2.84, 10.075, 23.216], [6.345, 10.074, 23.215], [0.71, 1.994, 14.979], [4.592, 3.411, 22.738], [2.854, 7.165, 20.21], [6.345, 8.701, 24.685], [9.843, 8.7, 24.696], [8.103, 8.663, 22.733], [6.112, 7.209, 20.076], [2.84, 6.262, 24.745], [4.416, 9.337, 18.984], [4.593, 0.686, 22.929], [9.84, 4.82, 23.221], [8.092, 5.939, 22.925], [6.343, 1.009, 24.743], [3.146, 9.921, 21.048], [6.687, 5.451, 19.112], [4.592, 7.408, 24.317], [0.816, 2.231, 16.974], [1.084, 8.662, 22.733], [8.095, 3.413, 22.736], [8.1, 3.687, 19.408], [0.858, 5.886, 18.71], [3.114, 2.067, 20.319], [1.091, 0.69, 22.927], [2.839, 4.822, 23.223], [4.591, 5.936, 22.93], [1.096, 2.963, 20.701], [4.799, 4.229, 15.913], [6.344, 3.45, 24.691], [6.029, 9.822, 21.07], [8.094, 0.689, 22.924], [5.682, 6.518, 17.504], [10.333, 4.212, 16.512], [1.091, 3.411, 22.741], [2.838, 8.702, 24.684], [6.342, 6.261, 24.743], [8.094, 2.156, 24.318], [6.342, 4.823, 23.22], [9.605, 4.732, 18.308], [4.593, 8.661, 22.733], [4.871, 4.304, 18.805], [2.72, 3.007, 17.151], [7.488, 1.03, 17.64], [4.01, 0.732, 15.703], [10.002, 1.861, 21.129], [2.674, 4.585, 21.068], [8.094, 7.408, 24.316], [7.302, 9.594, 17.476], [9.838, 3.448, 24.694], [4.58, 2.312, 16.72], [6.349, 5.438, 15.858], [1.089, 7.41, 24.317], [0.432, 3.165, 18.853], [9.839, 6.257, 24.745], [9.842, 10.07, 23.218], [9.842, 1.005, 24.746], [1.09, 5.937, 22.929], [4.515, 8.188, 20.706], [6.188, 4.762, 21.077], [10.316, 4.778, 21.013], [4.516, 3.636, 20.643], [2.842, 3.451, 24.696], [1.091, 2.156, 24.323], [9.215, 1.691, 16.941], [1.387, 0.374, 17.309], [5.705, 1.752, 13.47], [2.946, 7.839, 17.04], [6.671, 6.344, 12.589], [7.52, 8.276, 11.407], [2.03, 0.116, 14.725], [3.075, 5.486, 17.555], [7.626, 5.036, 14.301], [1.864, 9.168, 18.74], [7.701, 4.76, 17.181], [8.02, 0.737, 19.576], [6.612, 2.024, 16.012], [5.126, 8.773, 16.562], [5.355, 1.305, 18.298], [8.071, 8.667, 19.819], [8.895, 3.056, 14.879], [5.897, 7.114, 14.757], [5.213, 3.862, 12.804]]}, "structure_after_r2SCAN": {"cell_angstrom": [10.5, 10.5, 30.0], "elements": "O Si Si O O Si Si O O Si O O Si O O O O O Si O O O O O O O O O Si O O Si O O O Si Si O O O Si O O O Si O O Si O O Si Si Si O Si O O O O Si O O Si Si Si O Si Si O O O O Hf Hf O Hf Hf O O O Hf Hf O O O O O O O O O O Hf O O O Hf Hf Hf O O O O O O Hf O Hf O O O O O O O O O Hf Hf Hf O O O Hf O O O Hf O O Hf Hf Hf O O Hf O O Hf O O Hf O Hf O O Pb O Ac O Pb Ac O Ac O O O Ac O Ac Ac O O", "tags": "1000101111101001001100001010101011101111000010000101110001101010001001101211121122121222121222211212211122211212112222212111111212112122221111221111111111111111111", "positions_angstrom": [[10.309, 0.148, 9.911], [2.773, 7.508, 6.136], [5.548, 6.995, 6.94], [3.584, 1.217, 7.881], [2.37, 1.844, 10.117], [3.217, 6.475, 8.646], [10.26, 5.081, 10.653], [2.722, 3.189, 12.369], [3.956, 10.195, 10.067], [4.47, 9.859, 11.598], [8.219, 2.373, 9.552], [2.497, 7.604, 7.735], [1.613, 2.575, 11.345], [8.548, 8.969, 5.978], [0.393, 4.509, 6.714], [0.114, 9.285, 12.181], [6.854, 7.806, 7.452], [10.115, 5.268, 9.077], [3.712, 1.184, 9.478], [4.521, 8.194, 11.744], [9.142, 8.653, 8.548], [6.147, 5.694, 6.178], [2.276, 0.732, 5.748], [8.913, 0.657, 7.515], [0.862, 3.932, 10.871], [10.33, 0.14, 5.371], [0.515, 1.52, 11.985], [8.212, 4.478, 7.422], [10.148, 0.206, 11.523], [4.796, 1.503, 5.598], [8.878, 4.517, 11.234], [2.027, 4.667, 6.668], [2.956, 6.733, 10.187], [8.586, 0.199, 11.88], [5.035, 2.07, 9.862], [0.05, 9.358, 8.968], [5.321, 3.645, 9.599], [3.681, 0.171, 12.686], [6.045, 10.249, 11.75], [2.009, 7.734, 12.344], [6.69, 4.342, 6.879], [7.545, 0.778, 5.254], [4.416, 7.71, 5.984], [2.776, 3.269, 6.258], [7.464, 9.802, 11.069], [5.593, 3.934, 8.021], [2.401, 5.958, 5.7], [9.656, 5.201, 7.53], [9.346, 6.672, 6.919], [7.755, 2.561, 12.337], [8.824, 0.057, 5.983], [3.951, 4.21, 12.048], [0.669, 7.944, 11.462], [0.863, 8.315, 9.898], [1.202, 10.078, 6.076], [2.55, 5.073, 8.156], [4.798, 6.534, 8.3], [10.451, 6.478, 11.469], [4.104, 4.366, 10.393], [6.364, 1.635, 6.012], [6.621, 4.163, 10.404], [6.475, 1.238, 7.594], [7.882, 3.245, 10.928], [3.366, 1.736, 6.365], [7.773, 1.135, 8.577], [0.888, 9.844, 7.666], [3.323, 7.113, 11.695], [8.456, 7.984, 7.244], [6.737, 3.186, 5.766], [3.764, 5.79, 12.495], [7.393, 10.407, 9.561], [1.851, 8.677, 5.482], [4.926, 0.695, 20.016], [4.859, 2.222, 24.168], [6.179, 2.166, 20.684], [8.314, 2.429, 20.629], [1.212, 6.564, 20.467], [3.108, 1.073, 24.592], [0.25, 8.238, 20.095], [8.738, 6.471, 18.908], [3.106, 10.139, 23.064], [6.612, 10.138, 23.063], [0.958, 2.131, 14.848], [4.859, 3.475, 22.586], [3.104, 7.255, 20.039], [6.611, 8.765, 24.533], [10.109, 8.764, 24.544], [8.37, 8.727, 22.581], [6.354, 7.281, 19.962], [3.107, 6.326, 24.593], [4.673, 9.431, 18.844], [4.859, 0.75, 22.777], [10.106, 4.884, 23.069], [8.358, 6.002, 22.773], [6.61, 1.073, 24.591], [3.409, 10.004, 20.918], [6.922, 5.558, 18.96], [4.858, 7.472, 24.164], [1.053, 2.399, 16.833], [1.351, 8.726, 22.581], [8.361, 3.477, 22.584], [8.348, 3.784, 19.245], [1.072, 6.025, 18.573], [3.369, 2.16, 20.165], [1.358, 0.753, 22.775], [3.105, 4.886, 23.071], [4.857, 6.0, 22.778], [1.354, 3.069, 20.541], [5.015, 4.375, 15.781], [6.61, 3.514, 24.539], [6.282, 9.905, 20.926], [8.361, 0.753, 22.772], [5.886, 6.649, 17.391], [10.579, 4.347, 16.367], [1.358, 3.475, 22.588], [3.104, 8.765, 24.532], [6.609, 6.324, 24.591], [8.361, 2.22, 24.166], [6.609, 4.886, 23.068], [9.833, 4.859, 18.15], [4.86, 8.725, 22.581], [5.146, 4.336, 18.632], [2.946, 3.172, 17.04], [7.719, 1.157, 17.487], [4.22, 0.973, 15.533], [10.264, 1.963, 20.968], [2.942, 4.674, 20.921], [8.36, 7.472, 24.164], [7.566, 9.738, 17.28], [10.104, 3.512, 24.542], [4.803, 2.502, 16.638], [6.555, 5.59, 15.743], [1.355, 7.473, 24.165], [0.663, 3.299, 18.717], [10.106, 6.321, 24.593], [10.109, 10.134, 23.066], [10.108, 1.069, 24.594], [1.356, 6.001, 22.777], [4.764, 8.28, 20.546], [6.45, 4.827, 20.928], [10.579, 4.867, 20.888], [4.778, 3.72, 20.482], [3.108, 3.515, 24.544], [1.358, 2.219, 24.17], [9.452, 1.833, 16.82], [1.63, 0.531, 17.146], [5.779, 1.686, 13.491], [3.162, 8.016, 16.867], [6.763, 6.365, 12.464], [7.689, 8.242, 11.25], [2.163, 0.215, 14.73], [3.296, 5.655, 17.397], [7.791, 5.158, 14.173], [2.077, 9.285, 18.6], [7.93, 4.891, 17.035], [8.27, 0.85, 19.42], [6.831, 2.146, 15.842], [5.343, 8.924, 16.398], [5.605, 1.403, 18.15], [8.314, 8.774, 19.678], [9.071, 3.184, 14.754], [6.054, 7.228, 14.627], [5.274, 3.8, 12.793]]}, "run_times": ["melt and quench of 2 cells with the learned potential PET-MAD, 64 runs (163 atoms): 2,033 to 6,212 s each on 4 vCPUs (AMD EPYC, Intel Xeon).", "r²SCAN relaxation, 128 runs (163 atoms): 341 to 1,994 s each on 16 vCPUs (AMD EPYC, Intel Xeon).", "HSE06 single point, 4 runs (163 atoms): 802 to 1,280 s each on 16 vCPUs (AMD EPYC, Intel Xeon)."]}